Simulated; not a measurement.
{"formula": "ScRhAuZn", "space_group": "I-4m2", "property": "optical response and colour of a metal", "method": {"name": "r²SCAN", "program": "dft", "known_error": "In our tests on 21 metals, its reflectance near 633 nm missed the measured one by 4 percentage points in the median, but by 19 to 28 in copper, TiN and AuAl₂, and in an earlier test by 38 in VN."}, "notes": ["The spectrum is that of independent particles, without local fields or spin–orbit coupling. The free electrons' damping isn't calculated, but taken as 0.1 eV. The transitions between bands are smeared by 0.1 eV, and their lifetimes, which would smooth peaks and dips, are left out.", "A reflectance is a flat surface's at normal incidence, and the colour is that of its mirror reflection in daylight. They and ε are means over polarisations. The film is free-standing and has that mean ε, and the sunlight is AM1.5G. The sphere is far smaller than the wavelength, and a value for a range is a mean over photon energy.", "r²SCAN puts the filled d bands of Au too high, so any transitions from them begin too low, in a true metal by some tenths of an eV.", "The lowest plasmon is taken as the first energy at which ε₁ rises through zero with an ε₂ under 2, or under 5 if that zero is sharp. The strongest peak of energy loss can lie far higher. Over 8 eV ε₁ often grazes zero, so the plasmon can be many eV wide, and another zero could have counted. Its energy hasn't been tested against measurement."], "values": {"unscreened_plasma_energy_of_free_electrons_eV": 5.1, "least_unscreened_plasma_energy_over_polarisations_eV": 3.4, "polarisation_of_plasmon_and_onset": "along c", "lowest_plasmon_eV": 12.41, "interband_onset_eV": null, "reflectance_percent": {"450 nm": 49, "550 nm": 51, "633 nm": 50, "650 nm": 51}, "permittivity_at_633_nm": {"ε1": 0.68, "ε2": 18}, "interband_ε2": {"0.5 eV": 8.4, "0.75 eV": 15, "1 eV": 27, "1.25 eV": 33, "1.5 eV": 28, "2 eV": 18, "3 eV": 15, "5 eV": 9.4}, "colour_CIELAB": {"L*": 77, "a*": -2, "b*": 1, "C*": 2}, "sunlight_absorbed_by_an_opaque_piece_percent": 41, "daylight_through_a_10_nm_film_percent": 24, "width_of_hyperbolic_range_eV": 0.2, "absorption_of_a_small_sphere_in_water_um2_per_um3": {"400 to 700 nm": 15, "700 to 1350 nm": 4.7}, "mean_interband_ε2_from_800_to_2500_nm": 24}, "structure": {"cell": {"a": 4.115, "c": 7.485}, "sites": [["Sc", "2a", 0, 0, 0], ["Rh", "2c", 0, 0.5, 0.25], ["Au", "2d", 0, 0.5, 0.75], ["Zn", "2b", 0, 0, 0.5]], "relaxed_in": "r²SCAN", "starting_structure": "a calculated one from the Alexandria database"}, "ground_state": {"method": "r²SCAN", "program": "dft", "energy_above_hull_meV_per_atom": 69, "magnetic_order": "none"}, "notes_on_the_results": {"notes": ["The free electrons' plasma energy is 5.10 eV (3.4 across c and 7.4 along c). The plasmon is given for light polarised along c, where the crystal conducts best. That polarisation's ε₁ first rises through zero at 1.91 eV, but with an ε₂ of 9.1 that is too damped to count as a plasmon. The lowest zero that is sharp, or has little loss, is the plasmon at 12.41 eV.", "Up to 8 eV, the mean ε₂ of the transitions between bands has a local peak of 34 at 1.2 eV. For light polarised along c, the ε₂ of the transitions between bands is already over 1 at 0.3 eV, the lowest energy that is looked at, so no onset is given. A clear window, in which it stays under 1 just above the plasmon, is looked for only where the plasmon lies under 5 eV.", "At 633 nm, by axis, ε is 0.37 + 22i across c and 1.3 + 9.9i along c. Depending on the polarisation, it reflects 55% across c and 40% along c, a contrast of 15 points.", "The absorption of a small sphere of it in water has no strong, clear peak between 0.5 and 5 eV, but rises to 56 μm² per μm³ by 5 eV. The sphere's plasmon needs ε₁ near −3.5 and a small ε₂.", "From 0.69 eV to 0.89 eV the crystal is hyperbolic: ε₁ is negative for one polarisation and positive for another, and in both larger in size than ε₂. The loss matters least at 0.78 eV, where ε is 25 + 23i across c and −64 + 19i along c. Its lower end is set by the positive ε₁, and just beyond it ε is 20 + 20i across c. Its upper end is set by the positive ε₁, and just beyond it ε is 28 + 28i across c."]}, "run_times": {"this_property": ["r²SCAN single point with independent-particle optics (4 atoms, 972 k-points, 486-point k-mesh for the optics, 60 bands, k·p interpolation between the k-points): 34 s on 4 vCPUs (AMD EPYC)."]}}